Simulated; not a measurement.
{"formula": "KErIn2I6", "space_group": "R3", "property": "refractive index and optical absorption", "method": {"name": "r²SCAN+rVV10 by independent particles, moved to HSE06's gap, without excitons, local fields, phonons or spin–orbit coupling", "program": "our DFT code", "known_error": "We have no test with 4f electrons held in the core, and in our tests on 54 other crystals with direct gaps over 1.2 eV, it missed the refractive index measured below the gap by 3% on average."}, "notes": ["If p, d or f levels of I form a band edge, spin–orbit coupling mixes them, which can shrink the spread between polarisations. The 4f electrons of Er are held in the core, so every transition from or to them is missing, and the real crystal can absorb light below these onsets.", "The onsets share the error of HSE06's gap. In our tests on six semiconductors with 4f electrons in the core, HSE06's gap was narrower than the measured one, mostly an edge of absorption, by 0.35 eV on average and by up to 0.6.", "The remaining notes are on the crystal's structure and ground state.", "Er is calculated as trivalent, with its 4f electrons held in the core, so their moment and levels are left out. Its PAW file is pslibrary's, regenerated with an added f projector that was set by agreement with VASP.", "The gap in r²SCAN+rVV10 is usually too narrow, but the 4f levels that are left out, above all Pr's and Tb's, can really lie inside a wide gap, and make the real one narrower still.", "The ground state's values with spin–orbit coupling are our DFT code's without it, plus the changes that VASP finds in r²SCAN, since our DFT code can't add it with our PAW files that hold 4f electrons in the core."], "caution": "Some of these results are doubtful; see the notes after them.", "structure": {"cell": {"a": 8.57, "c": 20.728}, "sites": [["K", "3a", 0, 0, 0], ["Er", "3a", 0, 0, 0.4878], ["In", "3a", 0, 0, 0.2792], ["In", "3a", 0, 0, 0.7969], ["I", "9b", 0.0209, 0.4024, 0.233], ["I", "9b", 0.0585, 0.672, 0.0653]], "relaxed_in": "r²SCAN+rVV10", "starting_structure": "a calculated one from the Alexandria database"}, "values": {"refractive_index_at_long_wavelengths": 2.13, "electronic_permittivity": 4.52, "refractive_index_at_589_nm": 2.26, "refractive_index_at_589_nm_by_polarisation": {"across c": 2.28, "along c": 2.2}, "birefringence_at_long_wavelengths": 0.059, "birefringence_at_589_nm": 0.082, "abbe_number": 11, "onset_of_direct_absorption_at_1_per_μm_eV": 3.49, "onset_above_band_gap_eV": 0.11, "onset_of_direct_absorption_at_10_per_μm_eV": 3.62, "direct_absorption_at_589_nm_per_μm": 0, "efficiency_of_an_ideal_solar_cell_0.5_μm_thick_by_direct_absorption_percent": 1.2}, "ground_state": {"method": "r²SCAN+rVV10", "program": "our DFT code", "energy_above_hull_meV_per_atom": 53, "magnetic_order_without_4f_moments": "none"}, "notes_on_the_results": {"notes": ["Every transition is moved up by 0.47 eV, which makes the least direct gap 3.48 eV, as in HSE06. The band gap in HSE06 is 3.38 eV, and without phonons nothing is absorbed between the two.", "The transition across r²SCAN+rVV10's least direct gap, at Γ, is allowed: its Kane energy 2|p|²/m is 1.48 eV, as a mean over polarisations (2.2 across c and 0.00 along c). That is summed over the 2 transitions within about 0.03 eV of the lowest.", "Some polarisation reaches 1 per μm at 3.48 eV, and at 3.60 eV all of them do, a spread of 0.12 eV. By axis, it is first reached at 3.48 eV across c and 3.60 eV along c.", "Up to 10 eV, the mean ε₂, smoothed by 0.1 eV, has peaks of 5.4 at 3.9 eV, 8.4 at 5.3 eV and 4.2 at 8.1 eV.", "Spin–orbit coupling, which is left out, narrows the least direct gap by an estimated 0.09 eV, and may move the onsets by as much."]}, "run_times": {"this_property": ["Our DFT code, HSE06 single point with band energies (10 atoms, 3×3×3 k-mesh, bands at 5 k-points): 3.0 min on 16 vCPUs (Intel Xeon).", "Our DFT code, r²SCAN+rVV10 single point with independent-particle optics (10 atoms, 50 k-points, 152 bands, k·p interpolation between the k-points): 2.1 min on 4 vCPUs (Intel Xeon).", "Our DFT code, r²SCAN+rVV10 single point with independent-particle optics (10 atoms, 50 k-points, 1 k-point for the optics, 33 empty bands): 78 s on 4 vCPUs (Intel Xeon).", "Together these used 63 vCPU-minutes."]}}